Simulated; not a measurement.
{"formula": "CaGa2O4", "space_group": "Pna2_1", "property": "relaxed structure and ground state", "method": {"name": "PBEsol", "program": "dft", "in_general": "The crystal is relaxed with density functional theory in a plane-wave PAW code, using PBEsol, a GGA functional, with spin. DFT starts from a learned potential's guess (PET-MAD or PET-OMat) where that lies near the starting structure, and from the starting structure too where the guess goes far. A few collinear magnetic orders are tried wherever a moment survives, and the relaxation keeps the starting symmetry unless such an order lowers it. All this is at 0 K, for perfectly ordered crystals, without zero-point energy, spin–orbit coupling, a Hubbard U or long-range dispersion forces."}, "structure": {"cell": {"a": 10.313, "b": 7.715, "c": 9.124}, "sites": [["Ca", "4a", 0.1148, 0.0036, 0], ["Ca", "4a", 0.1808, 0.4939, 0.0484], ["Ga", "4a", 0.0943, 0.6845, 0.671], ["Ga", "4a", 0.1162, 0.2832, 0.6723], ["Ga", "4a", 0.129, 0.6911, 0.3439], ["Ga", "4a", 0.1513, 0.2393, 0.3453], ["O", "4a", 0.0297, 0.4757, 0.6064], ["O", "4a", 0.0426, 0.2395, 0.8534], ["O", "4a", 0.0463, 0.1714, 0.1933], ["O", "4a", 0.0913, 0.1314, 0.5153], ["O", "4a", 0.1802, 0.6545, 0.844], ["O", "4a", 0.1998, 0.47, 0.3182], ["O", "4a", 0.2077, 0.7443, 0.5217], ["O", "4a", 0.2032, 0.7937, 0.1764]], "relaxed_in": "PBEsol", "starting_structure": "a measured one from the Crystallography Open Database", "before_relaxation": {"space_group": "Pna2_1", "cell": {"a": 10.189, "b": 7.725, "c": 9.032}, "sites": [["Ca", "4a", 0.114, 0.0009, 0], ["Ca", "4a", 0.1777, 0.4919, 0.0477], ["Ga", "4a", 0.094, 0.6867, 0.671], ["Ga", "4a", 0.1174, 0.2848, 0.6718], ["Ga", "4a", 0.1286, 0.6914, 0.3439], ["Ga", "4a", 0.1521, 0.2415, 0.3446], ["O", "4a", 0.031, 0.482, 0.6108], ["O", "4a", 0.045, 0.238, 0.8538], ["O", "4a", 0.048, 0.169, 0.1938], ["O", "4a", 0.094, 0.131, 0.5188], ["O", "4a", 0.179, 0.668, 0.8458], ["O", "4a", 0.196, 0.473, 0.3218], ["O", "4a", 0.202, 0.76, 0.5228], ["O", "4a", 0.203, 0.791, 0.1788]]}}, "values": {"volume_Å3_per_atom": 12.96, "density_g_per_cm3": 4.46, "formation_energy_eV_per_atom": -2.291, "band_gap_eV": 3.08, "least_direct_gap_eV": 3.08, "magnetic_order": "none"}, "measured": ["Measured at an unlisted temperature: a = 10.189 Å, b = 7.725 Å and c = 9.032 Å (Zeitschrift für anorganische und allgemeine Chemie, 1973; COD 2002270). The relaxed volume is 2.1% larger. In the measured cell, the relaxed fractional coordinates put every atom within 0.14 Å of its measured place."], "notes_on_the_results": {"notes": ["Relaxed CaGa₂O₄: space group Pna2_1, 56 atoms in the primitive cell, 12.96 Å³ per atom, 4.46 g/cm³", "Neighbours: Ca1 has 7 O (6 at 2.30 to 2.62 and 1 at 3.12 Å) [1 more O at 3.52 Å]. Ca2 has 7 O (6 at 2.24 to 2.60 and 1 at 3.01 Å) [1 more O at 3.14 Å]. Ga1, Ga2 and Ga4 have 4 O at 1.82 to 1.87 Å [GaO₄, with angles of 95 to 129°]. Ga3 has 4 O at 1.85 to 1.88 Å [GaO₄ tetrahedron, angles 97 to 130°]. O1 and O3 have 2 Ga at 1.83 to 1.84 Å (112 to 115° apart) and 1 Ca at 2.25 to 2.30 Å. O2 and O5 have 2 Ga at 1.82 to 1.86 Å (107 to 115° apart) and 2 Ca (1 at 2.24 to 2.38 and 1 at 3.01 to 3.12 Å). O4 and O8 have 2 Ga at 1.86 to 1.88 Å (108 to 114° apart) and 2 Ca at 2.37 to 2.60 Å. O6 has 2 Ga at 1.87 Å (139° apart) and 2 Ca at 2.48 and 2.54 Å. O7 has 2 Ga at 1.85 and 1.86 Å (108° apart) and 2 Ca at 2.26 and 2.62 Å. The shortest Ga–Ga distance is 2.98 Å, Ca–Ga 3.14 Å and Ca–Ca 3.87 Å.", "Formation energy: −2.291 eV per atom, from fcc Ca (space group Fm-3m), α-Ga (space group Cmce) and O₂ molecules.", "Magnetism: no moments survive from a start with parallel spins.", "Band gap (PBEsol): 3.08 eV, direct, at Γ. The valence bands are as high at the zone-boundary point k = (0, 0, 0.5), to within 0.01 eV. Here k is in the reciprocal axes of the conventional cell."]}, "run_times": {"this_calculation": ["The learned potential PET-MAD, first guess at the structure, which DFT may not use (56 atoms): 25 s on 4 vCPUs (AMD EPYC).", "PBEsol single point, 2 runs (56 atoms): 28 s (72 k-points) and 35 s (3×3×3 k-mesh, spin-polarised) on 16 vCPUs (AMD EPYC).", "PBEsol relaxation (56 atoms, 3×3×3 k-mesh, 5 steps): 65 s on 16 vCPUs (AMD EPYC).", "PBEsol single point with band energies, 2 runs (56 atoms, 3×3×3 k-mesh): 55 s (bands at 15 k-points) and 65 s (bands at 48 k-points) on 16 vCPUs (Intel Xeon).", "Together these used 68 vCPU-minutes."]}}